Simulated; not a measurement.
{"formula": "Ba3SiBr2", "space_group": "Immm", "property": "plasma frequency and Fermi velocity", "method": {"name": "r²SCAN+rVV10", "program": "The DFT code and BoltzTraP2 26.3.1", "known_error": "In our tests on 28 metals, its plasma frequencies missed the measured ones by 13% in the median and were mostly too high, most of all in the magnets Fe and FeSn, at 1.7 and 2.6 times the measured."}, "notes": ["BoltzTraP2 interpolated the bands from 980 irreducible k-points. The sums over the Fermi surface are at 300 K, without spin–orbit coupling. The plasma frequency is Drude's, unscreened. All electrons are taken to have one mean free path λ, which isn't calculated. Correlations that make electrons heavier are left out."], "caution": "Some of these results are doubtful; see the notes after them.", "values": {"plasma_frequency_eV": 0.48, "rms_fermi_velocity_1e5_m_per_s": 2.09, "resistivity_times_mean_free_path_1e-16_ohm_m2": 483, "lowest_plasma_frequency_eV": 0.4, "highest_plasma_frequency_eV": 0.53, "resistivity_times_mean_free_path_along_best_axis_1e-16_ohm_m2": 390, "resistivity_times_mean_free_path_along_worst_axis_1e-16_ohm_m2": 729}, "structure": {"cell": {"a": 4.83, "b": 6.663, "c": 14.326}, "sites": [["Ba", "2a", 0, 0, 0], ["Ba", "4i", 0, 0, 0.3493], ["Si", "2d", 0.5, 0, 0.5], ["Br", "4j", 0.5, 0, 0.17]], "relaxed_in": "r²SCAN+rVV10", "starting_structure": "a calculated one, made by putting other elements into a structure from the Materials Project or the Crystallography Open Database and relaxing it with the learned potential PET-OMat"}, "ground_state": {"method": "r²SCAN+rVV10", "program": "dft", "energy_above_hull_meV_per_atom": 0, "magnetic_order": "none"}, "notes_on_the_results": {"notes": ["The plasma frequency is 0.53 eV along b, 0.49 along a and 0.40 along c, with a root mean square of 0.48. On their own k-mesh, these sums have 0.078 states per eV and atom at the Fermi level.", "The resistivity times λ is 390 × 10⁻¹⁶ Ω m² along b, 440 along a and 729 along c, with a harmonic mean of 483.", "In this method it has few carriers, whose number rests on a slight overlap of the bands, so these figures are only rough.", "The remaining notes are on the crystal's structure and ground state.", "The ground state's bands, in r²SCAN+rVV10, touch or overlap only slightly, and that functional can close a real gap."]}, "run_times": {"this_property": ["r²SCAN+rVV10 single point with band energies (6 atoms, 192 k-points, bands at 65 k-points): 23 s on 4 vCPUs (Intel Xeon).", "r²SCAN+rVV10 single point with band energies, 6 runs (6 atoms, 192 k-points): from 13 s (bands at 408 k-points) to 28 s (bands at 320 k-points) on 16 vCPUs, summing to 1.7 min.", "BoltzTraP2, band interpolation and Boltzmann transport, 4 runs (6 atoms): from 3 s (4 bands, 65 irreducible k-points) to 8 s (5 bands, 980 irreducible k-points) on 4 vCPUs (AMD EPYC), summing to 17 s.", "Together these used 30 vCPU-minutes."]}}